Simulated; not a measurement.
{"formula": "Li2In2SiSe6", "space_group": "Cc", "property": "relaxed structure and ground state", "method": {"name": "r²SCAN+D3", "program": "dft", "in_general": "The crystal is relaxed with density functional theory in a plane-wave PAW code, using r²SCAN+D3, with spin. That is r²SCAN, a meta-GGA functional, with the D3(BJ) correction for dispersion forces. DFT starts from a learned potential's guess (PET-MAD or PET-OMat) where that lies near the starting structure, and from the starting structure too where the guess goes far. A few collinear magnetic orders are tried wherever a moment survives, and the relaxation keeps the starting symmetry unless such an order lowers it. All this is at 0 K, for perfectly ordered crystals, without zero-point energy, spin–orbit coupling or a Hubbard U. D3 adds an attraction between pairs of atoms, whose strength goes by their elements and their numbers of neighbours. It is used with Becke–Johnson damping and without its three-body term. D4 has one, but its pair terms differ too, since they depend on charges and have other fitted numbers. In the binding between layers, chains or molecules, that difference outweighed the triples in about half of 38 crystals that we compared. For some elements the pairs' strength can change abruptly with the number of neighbours, which put steps of up to 75 meV per atom in the energies of their measured crystals as we scaled the cells. Such steps turned up with Cr, Mn, Fe, Co, Ni, Ge, Mo, Tc, Ru, Pd, In, Sn, W, Re, Tl and Pb, though seldom with some of them."}, "notes": ["The dispersion term of r²SCAN+D3 can change abruptly with an atom's number of neighbours. As we scaled measured crystals' cells, this put steps of up to 5 meV per atom in the energies of some with In. We didn't check this crystal or its elements' references for such a step. One could make its cell and energy wrong."], "values": {"volume_Å3_per_atom": 25.05, "density_g_per_cm3": 4.49, "formation_energy_eV_per_atom": -0.908, "band_gap_eV": 1.99, "least_direct_gap_eV": 1.99, "magnetic_order": "none"}, "structure": {"cell": {"a": 12.658, "b": 7.351, "c": 12.604, "beta": 109.97}, "sites": [["Li", "4a", 0, 0.1019, 0], ["Li", "4a", 0.2102, 0.3002, 0.6652], ["In", "4a", 0.0221, 0.4032, 0.3126], ["In", "4a", 0.3442, 0.0675, 0.0093], ["Si", "4a", 0.2748, 0.233, 0.2514], ["Se", "4a", 0.0179, 0.2538, 0.4978], ["Se", "4a", 0.1977, 0.2637, 0.0625], ["Se", "4a", 0.2045, 0.0193, 0.8026], ["Se", "4a", 0.2302, 0.48, 0.3345], ["Se", "4a", 0.3957, 0.2368, 0.622], ["Se", "4a", 0.4634, 0.2489, 0.3021]], "relaxed_in": "r²SCAN+D3", "starting_structure": "a measured one from the Crystallography Open Database", "before_relaxation": {"space_group": "Cc", "cell": {"a": 12.621, "b": 7.379, "c": 12.58, "beta": 109.7}, "sites": [["Li", "4a", 0, 0.099, 0], ["Li", "4a", 0.2094, 0.312, 0.6569], ["In", "4a", 0.0208, 0.4053, 0.3112], ["In", "4a", 0.3433, 0.0672, 0.0079], ["Si", "4a", 0.2745, 0.2318, 0.2524], ["Se", "4a", 0.0157, 0.2563, 0.4948], ["Se", "4a", 0.1995, 0.2632, 0.0634], ["Se", "4a", 0.2034, 0.0186, 0.8032], ["Se", "4a", 0.2287, 0.4793, 0.3331], ["Se", "4a", 0.3962, 0.2323, 0.6213], ["Se", "4a", 0.4631, 0.2473, 0.3029]]}}, "measured": ["Measured at an unlisted temperature: a = 12.621 Å, b = 7.379 Å, c = 12.580 Å and β = 109.70° (Yin et al., Inorganic Chemistry, 2012; COD 4329225). The relaxed volume is 0.1% smaller. In the measured cell, the relaxed fractional coordinates put every atom within 0.13 Å of its measured place."], "notes_on_the_results": {"notes": ["Relaxed Li₂In₂SiSe₆: space group Cc, 22 atoms in the primitive cell, 25.05 Å³ per atom, 4.49 g/cm³", "Neighbours: Li1 and Li2 have 4 Se at 2.62 to 2.71 Å [LiSe₄, with angles of 86 to 122°]. In1 and In2 have 4 Se at 2.60 to 2.64 Å [InSe₄, with angles of 92 to 118°]. Si has 4 Se (3 at 2.25 and 1 at 2.26 Å) [SiSe₄ tetrahedron, angles 104 to 117°]. Se1 and Se5 have 2 In at 2.60 to 2.61 Å and 2 Li at 2.63 to 2.64 Å. Se2, Se3, Se4 and Se6 have 1 Si at 2.25 to 2.26 Å, 1 In at 2.61 to 2.64 Å and 1 Li at 2.62 to 2.71 Å. The shortest Li–Si distance is 3.61 Å, In–Si 3.66 Å, In–In 3.88 Å and Li–In 3.97 Å.", "DFT ends in this structure both from the starting structure and from a learned potential's guess.", "Formation energy: −0.908 eV per atom, from bcc Li (space group Im-3m), fcc In (space group Fm-3m, not its usual form), Si (space group Fd-3m) and trigonal Se (space group P3_121).", "Magnetism: no moments survive from a start with parallel spins.", "Band gap (r²SCAN+D3): 1.99 eV, direct, at Γ."]}, "run_times": {"this_calculation": ["The learned potential PET-MAD, first guess at the structure, which DFT may not use (22 atoms): 19 s on 4 vCPUs (AMD EPYC).", "r²SCAN+D3 single point (22 atoms, 18 k-points, spin-polarised): 42 s on 4 vCPUs (AMD EPYC).", "r²SCAN+D3 single point, 2 runs (22 atoms): 32 s (24 k-points, spin-polarised) and 34 s (75 k-points) on 16 vCPUs (Intel Xeon).", "r²SCAN+D3 relaxation, 2 runs (22 atoms): 17 s (18 k-points, 6 steps) and 32 s (15 k-points, 5 steps) on 16 vCPUs (Intel Xeon).", "r²SCAN+D3 single point with band energies (22 atoms, 24 k-points, bands at 54 k-points): 89 s on 16 vCPUs (Intel Xeon).", "r²SCAN+D3 single point with band energies (22 atoms, 24 k-points, bands at 5 k-points): 24 s on 4 vCPUs (AMD EPYC).", "s-dftd3, D3 dispersion energies at several volumes (22 atoms): 1 s on 4 vCPUs (AMD EPYC).", "Together these used 60 vCPU-minutes."]}}